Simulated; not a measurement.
{"material": "amorphous As₃₄Ge₃₀Te₃₆", "family": "selector and phase-change alloys", "design": {"base": "Ge", "second": "Te", "second_percent": 36, "third": "As", "third_percent": 34, "fourth": null, "fourth_percent": 0}, "nominal_atomic_percent": {"As": 34.0, "Ge": 30.0, "Te": 36.0}, "method": "One cell of this glass, which learned potentials quenched from the melt and DFT then relaxed. One cell's values scatter about the glass's. The melts were cooled under a load, which was chosen to bring six trial glasses near their measured densities. So fast a quench leaves more disorder than a real glass has, and the composition may really crystallise or unmix. VASP then calculated the cells in r²SCAN+rVV10 at one k-point, without spin. A cell counts as relaxed if no force is over 0.15 eV/Å. A learned potential proposes how the ions follow a strain or a field, and directions in which it slides are pinned. That can leave one cell's modulus a fifth too high. The moduli are Voigt's averages, an upper bound. Neighbours are counted within 0.4 Å of the sum of their covalent radii but not across four-membered rings, and their means are over the atoms. The mean bond length averages each kind of bond's median. The formation energy is from the elements' crystals and molecules, whose runs had their own cutoff and k-meshes, with no correction. The electrons' responses are plain r²SCAN's. The spectrum is of independent electrons on a finer mesh, with the empty bands raised by HSE06's shift. Tauc's line is fitted where α is 100,000 to 400,000 per cm. The index is at 1550 nm, from that spectrum alone. The index leaves out the defects' absorption, below the Tauc gap or under 0.25 eV in r²SCAN. A nearly gapless cell's index can be a fifth from the others'.", "check_against_measurements": {"summary": "Against measurements on chalcogenide films and glasses, this method's mean error, and its root-mean-square error in a change, were: density 3% low and 4% (32 cases, and 1 with no value); Young's modulus 14% low and 20% (32 cases); index 7% high and 11% (18 cases); dielectric constant κ 4% high and 24% (8 cases, and 2 with no value); Tauc gap 22% low and 29% (27 cases). Over amorphous materials of all sorts, they were 1% high and 2% for 50 bond lengths, and 1% high and 13% for 53 coordination numbers. Between like materials the Tauc gap did no better than predicting no change. There were too few cases to judge dielectric constant κ. No formation energy or thermal conductivity was compared.", "properties": {"density": {"bar": "met", "least_change_taken_as_resolved": "10%"}, "Young's modulus": {"bar": "missed, with an error in a change of 20%, against a bar of 13% and 44% for predicting no change", "least_change_taken_as_resolved": "22%"}, "refractive index": {"bar": "missed, with an error in a change of 11%, against a bar of 3.5% and 22% for predicting no change", "least_change_taken_as_resolved": "13%"}, "mean bond length": {"bar": "missed, with an error in a change of 2.7% among films, against a bar of 2% and 22% for predicting no change", "least_change_taken_as_resolved": "4%"}, "mean coordination number": {"bar": "missed, with an error in a change of 13% (15% among films), against a bar of 10% and 69% for predicting no change", "least_change_taken_as_resolved": "17%"}}, "failed": {"Tauc gap, between like materials": "an error in a change of 29%, against a bar of 9% and 24% for predicting no change"}}, "atoms_in_the_cell": {"As": 34, "Ge": 30, "Te": 36}, "density_g_per_cm3": 5.278, "youngs_modulus_gpa": 28.182, "mean_coordination": 2.96, "mean_bond_length_angstrom": 2.574, "formation_energy_ev_per_atom": 0.077, "bulk_modulus_gpa": 21.112, "shear_modulus_gpa": 11.03, "failures": [], "structure_from_the_learned_potential": {"cubic_cell_side_angstrom": 14.392, "positions_angstrom": {"As": [[8.047, 7.463, 8.73], [11.13, 6.187, 5.499], [5.952, 7.511, 5.3], [5.19, 12.571, 4.104], [8.03, 8.546, 11.99], [10.579, 7.956, 1.811], [4.471, 1.403, 12.797], [7.085, 5.317, 5.314], [3.732, 0.14, 7.458], [7.805, 8.576, 6.572], [13.729, 11.445, 2.856], [0.167, 7.082, 7.995], [2.592, 10.435, 4.337], [8.843, 11.661, 8.678], [6.716, 9.159, 9.954], [11.647, 9.466, 7.594], [2.337, 8.162, 7.302], [2.317, 3.316, 7.118], [12.912, 3.109, 8.023], [4.636, 9.914, 12.505], [9.185, 5.815, 4.024], [3.723, 12.377, 6.058], [9.495, 3.4, 4.258], [5.304, 5.591, 8.851], [3.143, 12.344, 0.726], [11.779, 8.185, 12.687], [4.909, 10.792, 7.617], [3.461, 4.747, 5.447], [10.839, 11.776, 7.189], [7.56, 12.411, 4.85], [10.193, 9.655, 11.406], [2.735, 8.854, 9.632], [11.387, 9.71, 0.221], [1.631, 12.757, 13.199]], "Ge": [[9.959, 3.748, 11.314], [10.296, 8.343, 9.336], [2.767, 6.067, 1.732], [5.203, 0.639, 3.988], [0.9, 7.259, 10.487], [11.202, 0.067, 9.894], [1.33, 0.034, 3.322], [13.063, 1.986, 5.829], [0.83, 8.96, 13.988], [4.748, 7.598, 10.168], [13.569, 9.496, 1.355], [7.892, 3.095, 2.467], [3.554, 3.881, 9.213], [10.723, 0.706, 13.36], [3.056, 10.013, 0.032], [2.013, 0.763, 12.67], [6.865, 10.044, 13.582], [4.22, 6.587, 6.898], [4.495, 12.76, 9.104], [11.45, 3.089, 2.773], [8.841, 3.757, 0.32], [7.276, 10.996, 6.872], [14.103, 0.523, 1.453], [1.727, 12.074, 2.7], [9.798, 1.006, 8.09], [6.114, 4.875, 12.339], [10.229, 8.394, 5.933], [11.042, 4.739, 7.642], [8.19, 10.932, 2.921], [0.499, 4.627, 8.153]], "Te": [[5.95, 4.692, 2.998], [7.287, 8.872, 1.515], [9.453, 12.444, 1.25], [5.039, 1.978, 10.282], [4.401, 6.982, 12.637], [8.007, 6.018, 13.93], [0.553, 2.378, 14.204], [4.926, 12.672, 11.765], [13.006, 7.341, 2.759], [3.519, 8.662, 2.2], [7.617, 13.953, 8.114], [4.524, 3.661, 14.157], [1.413, 4.201, 10.662], [1.199, 0.566, 10.13], [8.89, 3.392, 8.723], [9.801, 13.221, 11.622], [11.377, 4.305, 0.494], [3.187, 1.718, 2.737], [7.196, 0.65, 2.334], [12.81, 12.847, 8.652], [12.132, 2.046, 11.324], [7.243, 12.592, 13.837], [10.754, 0.651, 5.694], [11.686, 0.527, 2.447], [11.718, 6.162, 9.777], [0.891, 6.393, 14.147], [5.584, 1.686, 6.379], [13.602, 12.911, 14.214], [0.138, 10.159, 5.067], [1.898, 12.292, 9.428], [13.611, 3.778, 4.0], [13.883, 9.576, 11.764], [10.524, 9.887, 3.731], [8.313, 2.001, 12.852], [1.665, 6.302, 4.323], [0.325, 14.342, 5.709]]}}, "structure_relaxed_by_dft": {"cubic_cell_side_angstrom": 14.313, "positions_angstrom": {"As": [[7.946, 7.478, 8.677], [11.078, 6.158, 5.528], [5.884, 7.57, 5.144], [5.138, 12.327, 3.889], [7.926, 8.381, 11.892], [10.521, 7.881, 1.892], [4.492, 1.226, 12.59], [7.03, 5.374, 5.225], [3.724, 0.271, 6.925], [7.721, 8.619, 6.527], [13.585, 11.441, 2.88], [0.109, 7.124, 7.589], [2.411, 10.426, 4.556], [8.688, 11.616, 8.71], [6.588, 9.142, 9.932], [11.501, 9.542, 7.589], [2.346, 8.179, 7.134], [2.221, 3.274, 6.997], [12.804, 3.164, 7.981], [4.519, 9.617, 12.584], [9.168, 5.787, 4.004], [3.739, 12.242, 5.908], [9.411, 3.353, 4.282], [5.273, 5.566, 8.629], [3.172, 12.284, 0.887], [11.738, 8.134, 12.593], [4.821, 10.819, 7.589], [3.483, 4.568, 5.306], [10.628, 11.856, 7.131], [7.424, 12.374, 4.793], [10.033, 9.627, 11.424], [2.678, 8.794, 9.475], [11.31, 9.612, 0.239], [1.708, 12.649, 13.234]], "Ge": [[9.869, 3.984, 11.276], [10.162, 8.403, 9.307], [2.714, 5.899, 1.517], [5.213, 0.503, 3.716], [0.671, 7.334, 10.167], [11.381, 0.312, 9.969], [1.291, 0.099, 3.448], [12.87, 1.931, 5.858], [0.813, 8.966, 13.941], [4.666, 7.463, 10.088], [13.496, 9.454, 1.417], [7.843, 3.025, 2.433], [3.49, 3.916, 9.057], [11.111, 1.072, 13.346], [3.05, 9.92, 0.211], [1.993, 0.749, 12.644], [6.786, 9.804, 13.58], [4.167, 6.527, 6.687], [4.565, 13.053, 8.943], [11.382, 3.061, 2.805], [8.844, 3.72, 0.301], [7.126, 11.044, 6.859], [13.982, 0.551, 1.573], [1.67, 12.047, 2.817], [9.681, 1.058, 8.311], [6.343, 4.593, 12.074], [10.161, 8.39, 5.909], [10.97, 4.798, 7.65], [8.063, 10.779, 2.948], [0.472, 4.705, 7.983]], "Te": [[5.948, 4.752, 2.888], [7.179, 8.638, 1.609], [9.393, 12.141, 1.236], [4.988, 1.968, 10.104], [4.282, 6.28, 12.326], [8.02, 5.979, 13.772], [0.534, 2.372, 14.151], [4.765, 12.155, 11.879], [12.973, 7.314, 2.854], [3.337, 8.42, 2.31], [7.551, 14.011, 9.071], [4.918, 3.369, 14.076], [1.435, 4.535, 10.538], [1.103, 0.603, 10.121], [8.79, 3.515, 8.654], [10.594, 13.132, 11.857], [11.356, 4.368, 0.56], [3.173, 1.695, 2.622], [7.181, 0.598, 2.012], [12.683, 12.824, 8.528], [12.221, 2.534, 11.204], [7.149, 12.37, 13.605], [10.508, 0.61, 5.859], [11.455, 0.507, 2.367], [11.652, 6.249, 9.747], [0.788, 6.374, 13.943], [6.036, 1.144, 6.097], [13.608, 12.813, 14.281], [14.243, 10.236, 5.229], [1.999, 12.33, 9.51], [13.596, 3.649, 4.015], [13.737, 9.712, 11.768], [10.458, 9.873, 3.73], [8.548, 1.892, 12.751], [1.687, 6.092, 4.16], [0.3, 14.308, 5.87]]}}, "run_times": ["melt and quench on a learned NEP in LAMMPS, and an anneal on PET-MAD-S 1.6, 6 runs (100 atoms): 969 to 1,066 s each on 4 vCPUs (AMD EPYC, Intel Xeon).", "r²SCAN+rVV10 relaxation in VASP, 6 runs (100 atoms): 613 to 1,488 s each on 16 vCPUs (AMD EPYC, Intel Xeon).", "r²SCAN response to a field in VASP, 3 runs (100 atoms): 1,745 to 3,658 s each on 16 vCPUs (AMD EPYC, Intel Xeon).", "r²SCAN+rVV10 force constants in VASP, 3 runs (100 atoms): 406 to 836 s each on 16 vCPUs (AMD EPYC, Intel Xeon).", "r²SCAN+rVV10 elastic constants in VASP, 6 runs (100 atoms): 628 to 1,532 s each on 16 vCPUs (AMD EPYC, Intel Xeon).", "HSE06 levels in VASP, 4 runs (100 atoms): 212 to 223 s each on 16 vCPUs (AMD EPYC, Intel Xeon).", "r²SCAN optical spectrum in VASP, 4 runs (100 atoms): 457 to 715 s each on 16 vCPUs (AMD EPYC).", "r²SCAN response to a field in VASP, with no result: 148 s on 16 vCPUs (AMD EPYC)."]}